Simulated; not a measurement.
{"material": "amorphous As₃₄Ge₂₉S₃₇", "family": "infrared chalcogenide glasses", "design": {"base": "As", "second": "S", "second_percent": 37, "third": "Ge", "third_percent": 29, "fourth": null, "fourth_percent": 0}, "nominal_atomic_percent": {"As": 34.0, "Ge": 29.0, "S": 37.0}, "method": "One cell of this glass, which learned potentials quenched from the melt and DFT then relaxed. One cell's values scatter about the glass's. The melts were cooled under a load, which was chosen to bring six trial glasses near their measured densities. So fast a quench leaves more disorder than a real glass has, and the composition may really crystallise or unmix. VASP then calculated the cells in r²SCAN+rVV10 at one k-point, without spin. A cell counts as relaxed if no force is over 0.15 eV/Å. A learned potential proposes how the ions follow a strain or a field, and directions in which it slides are pinned. That can leave one cell's modulus a fifth too high. The moduli are Voigt's averages, an upper bound. Neighbours are counted within 0.4 Å of the sum of their covalent radii but not across four-membered rings, and their means are over the atoms. The mean bond length averages each kind of bond's median. The formation energy is from the elements' crystals and molecules, whose runs had their own cutoff and k-meshes, with no correction. The electrons' responses are plain r²SCAN's. The spectrum is of independent electrons on a finer mesh, with the empty bands raised by HSE06's shift. Tauc's line is fitted where α is 100,000 to 400,000 per cm. The index is at 1550 nm, from that spectrum alone. The index leaves out the defects' absorption, below the Tauc gap or under 0.25 eV in r²SCAN. A nearly gapless cell's index can be a fifth from the others'.", "check_against_measurements": {"summary": "Against measurements on chalcogenide films and glasses, this method's mean error, and its root-mean-square error in a change, were: density 3% low and 4% (32 cases, and 1 with no value); Young's modulus 14% low and 20% (32 cases); index 7% high and 11% (18 cases); dielectric constant κ 4% high and 24% (8 cases, and 2 with no value); Tauc gap 22% low and 29% (27 cases). Over amorphous materials of all sorts, they were 1% high and 2% for 50 bond lengths, and 1% high and 13% for 53 coordination numbers. Between like materials the Tauc gap did no better than predicting no change. There were too few cases to judge dielectric constant κ. No formation energy or thermal conductivity was compared.", "properties": {"density": {"bar": "met", "least_change_taken_as_resolved": "10%"}, "Young's modulus": {"bar": "missed, with an error in a change of 20%, against a bar of 13% and 44% for predicting no change", "least_change_taken_as_resolved": "22%"}, "refractive index": {"bar": "missed, with an error in a change of 11%, against a bar of 3.5% and 22% for predicting no change", "least_change_taken_as_resolved": "13%"}, "mean bond length": {"bar": "missed, with an error in a change of 2.7% among films, against a bar of 2% and 22% for predicting no change", "least_change_taken_as_resolved": "4%"}, "mean coordination number": {"bar": "missed, with an error in a change of 13% (15% among films), against a bar of 10% and 69% for predicting no change", "least_change_taken_as_resolved": "17%"}}, "failed": {"Tauc gap, between like materials": "an error in a change of 29%, against a bar of 9% and 24% for predicting no change"}}, "atoms_in_the_cell": {"As": 34, "Ge": 29, "S": 37}, "density_g_per_cm3": 3.923, "youngs_modulus_gpa": 31.631, "mean_coordination": 2.88, "mean_bond_length_angstrom": 2.377, "formation_energy_ev_per_atom": -0.065, "bulk_modulus_gpa": 22.033, "shear_modulus_gpa": 12.545, "failures": [], "structure_from_the_learned_potential": {"cubic_cell_side_angstrom": 13.569, "positions_angstrom": {"As": [[2.769, 4.498, 11.031], [1.795, 9.867, 2.36], [2.187, 4.353, 6.736], [5.05, 3.544, 13.464], [5.919, 7.688, 8.217], [9.401, 11.272, 2.862], [5.639, 11.254, 7.839], [4.618, 9.739, 10.825], [1.614, 5.428, 0.52], [4.099, 9.384, 8.422], [12.197, 0.494, 0.112], [2.643, 11.292, 12.78], [1.441, 7.705, 4.956], [3.193, 6.183, 8.115], [8.104, 9.805, 10.013], [3.03, 2.478, 9.656], [4.251, 7.498, 0.001], [0.702, 2.0, 10.455], [5.793, 10.459, 2.138], [6.468, 8.016, 10.652], [5.188, 4.971, 11.326], [11.799, 1.616, 2.269], [7.421, 9.575, 7.645], [1.527, 12.132, 1.337], [3.329, 5.119, 4.697], [6.251, 11.532, 10.244], [3.623, 0.906, 6.342], [0.254, 5.829, 6.074], [12.688, 11.776, 0.86], [0.195, 2.245, 8.029], [8.583, 13.504, 2.27], [3.697, 7.27, 5.916], [2.587, 3.264, 13.198], [11.874, 6.212, 13.213]], "Ge": [[0.872, 9.62, 12.496], [9.441, 13.396, 9.977], [0.833, 6.924, 8.162], [6.811, 5.389, 4.259], [9.06, 3.71, 5.789], [11.551, 7.091, 4.369], [12.814, 7.116, 11.101], [12.072, 10.025, 6.08], [10.794, 3.416, 0.969], [9.833, 4.991, 2.663], [6.27, 12.864, 1.675], [8.512, 9.17, 5.321], [11.296, 9.057, 10.541], [9.763, 3.965, 10.466], [11.354, 1.991, 8.094], [5.706, 1.617, 12.107], [3.747, 9.819, 0.859], [2.036, 11.251, 5.895], [6.519, 7.462, 1.02], [11.714, 12.318, 7.243], [9.6, 6.79, 12.359], [5.363, 12.866, 5.163], [1.87, 1.013, 4.628], [7.487, 2.508, 10.474], [9.725, 0.312, 0.097], [11.753, 12.002, 3.121], [0.754, 9.184, 6.821], [0.303, 2.816, 2.8], [0.311, 13.378, 8.259]], "S": [[8.966, 12.561, 12.002], [3.988, 0.846, 10.847], [10.992, 4.517, 4.547], [5.889, 3.79, 9.505], [10.528, 8.374, 6.425], [10.042, 8.939, 12.551], [9.001, 6.253, 10.281], [3.957, 10.927, 4.86], [7.848, 3.962, 2.91], [1.415, 7.789, 11.33], [7.902, 5.963, 0.104], [10.229, 3.913, 8.013], [5.239, 3.998, 5.053], [0.403, 8.737, 0.989], [12.196, 4.015, 12.891], [0.731, 13.297, 10.446], [3.326, 6.338, 1.683], [7.709, 0.78, 8.956], [7.272, 9.541, 0.674], [2.571, 12.843, 7.56], [5.589, 13.169, 13.155], [0.69, 12.648, 4.687], [2.248, 1.749, 2.517], [9.887, 7.201, 2.727], [4.99, 0.402, 3.091], [0.269, 2.549, 5.03], [10.289, 11.631, 8.867], [12.801, 10.605, 11.358], [10.727, 0.621, 6.43], [0.397, 5.002, 2.406], [12.33, 9.886, 3.861], [6.128, 7.28, 3.282], [9.062, 2.48, 13.44], [13.123, 5.6, 9.504], [8.097, 5.852, 5.998], [8.997, 11.442, 5.095], [11.066, 1.283, 10.228]]}}, "structure_relaxed_by_dft": {"cubic_cell_side_angstrom": 13.521, "positions_angstrom": {"As": [[2.701, 4.5, 10.994], [1.792, 9.891, 2.31], [2.19, 4.394, 6.78], [5.052, 3.61, 13.419], [5.923, 7.527, 8.229], [9.418, 11.304, 2.82], [5.508, 11.135, 7.813], [4.589, 9.586, 10.838], [1.63, 5.439, 0.503], [4.018, 9.168, 8.44], [12.192, 0.528, 13.513], [2.784, 11.272, 12.643], [1.475, 7.701, 4.932], [3.126, 6.306, 8.211], [8.078, 9.699, 9.908], [3.06, 2.5, 9.605], [4.267, 7.477, 0.009], [0.681, 2.08, 10.421], [5.81, 10.444, 2.177], [6.493, 7.908, 10.679], [5.149, 5.007, 11.268], [11.815, 1.552, 2.218], [7.32, 9.497, 7.549], [1.58, 12.151, 1.221], [3.372, 5.128, 4.749], [6.182, 11.402, 10.22], [3.59, 0.857, 6.383], [0.288, 5.788, 5.982], [12.728, 11.74, 0.705], [0.197, 2.21, 7.993], [8.62, 0.002, 2.211], [3.697, 7.294, 5.986], [2.601, 3.261, 13.152], [11.848, 6.209, 13.237]], "Ge": [[0.982, 9.634, 12.384], [9.355, 13.306, 9.885], [0.746, 6.906, 8.113], [6.812, 5.342, 4.278], [9.05, 3.666, 5.803], [11.512, 6.987, 4.364], [12.756, 7.129, 11.111], [12.008, 9.991, 6.074], [10.761, 3.38, 0.948], [9.785, 4.948, 2.618], [6.293, 12.851, 1.688], [8.44, 9.103, 5.224], [11.275, 9.093, 10.581], [9.725, 3.921, 10.444], [11.306, 1.978, 8.055], [5.674, 1.634, 12.071], [3.79, 9.797, 0.86], [1.973, 11.185, 5.896], [6.519, 7.426, 1.046], [11.644, 12.247, 7.249], [9.583, 6.771, 12.344], [5.311, 12.804, 5.164], [1.83, 1.005, 4.665], [7.45, 2.488, 10.412], [9.708, 0.312, 13.519], [11.815, 11.926, 2.98], [0.727, 9.155, 6.789], [0.337, 2.814, 2.785], [0.269, 13.299, 8.306]], "S": [[8.884, 12.48, 11.929], [3.892, 0.865, 10.895], [11.002, 4.498, 4.492], [5.844, 3.773, 9.443], [10.484, 8.339, 6.409], [9.937, 8.945, 12.529], [9.008, 6.22, 10.254], [3.871, 10.875, 4.817], [7.801, 3.91, 2.889], [1.408, 7.832, 11.141], [7.902, 5.905, 0.128], [10.203, 3.921, 7.965], [5.263, 3.997, 5.199], [0.437, 8.741, 0.898], [12.191, 4.013, 12.847], [0.685, 13.32, 10.498], [3.336, 6.318, 1.716], [7.619, 0.746, 8.882], [7.28, 9.51, 0.702], [2.537, 12.708, 7.568], [5.579, 13.129, 13.126], [0.625, 12.591, 4.678], [2.306, 1.764, 2.581], [9.848, 7.158, 2.707], [5.065, 0.49, 3.129], [0.209, 2.526, 5.013], [10.152, 11.52, 8.78], [12.722, 10.697, 11.46], [10.675, 0.585, 6.399], [0.375, 4.997, 2.377], [12.313, 9.867, 3.854], [6.069, 7.215, 3.306], [9.01, 2.482, 13.324], [12.912, 5.66, 9.435], [8.142, 5.838, 5.982], [8.927, 11.399, 5.019], [10.991, 1.233, 10.189]]}}, "run_times": ["melt and quench on a learned NEP in LAMMPS, and an anneal on PET-MAD-S 1.6, 6 runs (100 atoms): 1,339 to 1,378 s each on 4 vCPUs (AMD EPYC).", "r²SCAN+rVV10 relaxation in VASP, 6 runs (100 atoms): 343 to 1,715 s each on 16 vCPUs (AMD EPYC).", "r²SCAN response to a field in VASP, 4 runs (100 atoms): 1,005 to 1,163 s each on 16 vCPUs (Intel Xeon).", "r²SCAN+rVV10 force constants in VASP, 3 runs (100 atoms): 422 to 661 s each on 16 vCPUs (AMD EPYC, Intel Xeon).", "r²SCAN+rVV10 elastic constants in VASP, 6 runs (100 atoms): 842 to 1,110 s each on 16 vCPUs (AMD EPYC, Intel Xeon).", "HSE06 levels in VASP, 4 runs (100 atoms): 125 to 186 s each on 16 vCPUs (AMD EPYC, Intel Xeon).", "r²SCAN optical spectrum in VASP, 4 runs (100 atoms): 365 to 650 s each on 16 vCPUs (AMD EPYC, Intel Xeon)."]}